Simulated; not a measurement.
{"formula": "Ga2S3", "space_group": "P6_1", "property": "point defect", "of": {"defect": "S on Ga's site", "site": ["Ga", "6a", 0.0183, 0.364, 0.6636]}, "method": {"name": "DD-RSH-CAM supercell at one k-point, with the atoms held where r²SCAN left them after a search in PBEsol, and corrected for its size", "program": "VASP 6.6.1, with our DFT code for the band gap and the permittivities, and pydefect 0.10.1 for the correction", "known_error": "This sort of defect wasn't checked systematically, but donors' levels deeper than 0.1 eV were 0.4 eV from measured ones on average, and anion vacancies' 0.2 eV."}, "notes": ["Only the nearest neighbours are listed, so longer bonds may be left out.", "The remaining notes are on the crystal's structure and ground state.", "The gap in r²SCAN is typically 20 to 30% too narrow, by our tests."], "caution": "Some of these results are doubtful; see the notes after them.", "values": {"host_band_gap_eV": 3.51, "stable_charges": [2, 1, -1, -2, -3], "further_charges_may_be_stable": true, "transition_levels": [{"charges": "+2/+1", "above_valence_band_eV": 0.08, "below_conduction_band_eV": 3.43}, {"charges": "+1/-1", "above_valence_band_eV": 1.43, "below_conduction_band_eV": 2.08}, {"charges": "-1/-2", "above_valence_band_eV": 2.33, "below_conduction_band_eV": 1.18}, {"charges": "-2/-3", "above_valence_band_eV": 2.39, "below_conduction_band_eV": 1.12}]}, "structure": {"cell": {"a": 6.477, "c": 18.14}, "sites": [["Ga", "6a", 0.0055, 0.3316, 0], ["Ga", "6a", 0.0183, 0.364, 0.6636], ["S", "6a", 0.0014, 0.3457, 0.872], ["S", "6a", 0.0149, 0.3337, 0.5363], ["S", "6a", 0.0138, 0.6744, 0.7113]], "relaxed_in": "r²SCAN", "starting_structure": "a calculated one from the Materials Cloud three-dimensional crystals database, as copied in the data set Massive Atomic Diversity"}, "ground_state": {"method": "r²SCAN", "program": "our DFT code", "energy_above_hull_meV_per_atom": 0, "magnetic_order": "none"}, "notes_on_the_results": {"notes": ["Charges from +3 to −3 were calculated, in a supercell of 90 atoms whose images lie 11.2 Å apart. There, at one mean-value k-point, away from Γ, VASP relaxed 27 defect structures with PBEsol, and then, with r²SCAN, the best at each charge that the defect held. A relaxation stops, often at its first step in the second functional, once it is predicted to gain under 4 meV more in the first or 8 meV in the second, and that gain is counted. One that runs out of steps may have up to 50 meV left. The size correction (after Kumagai and Oba) uses a static permittivity of 8.5 to 10.9 by axis. Of two sites it is on the one that is lowest at a charge of +3, by 0.12 eV in PBEsol. Its other charges were started only there, and on another site its levels may differ.", "VASP then ran DD-RSH-CAM on seven of the defect's structures and on the perfect cell, with the atoms held. Those are the states that were stable in r²SCAN or might become so, and the hybrid hasn't tested any other charge. The valence-band top is the perfect cell's highest level, moved by r²SCAN's step from its k-point to the true top, and the gap of 3.5 eV is DD-RSH-CAM's by our DFT code. DD-RSH-CAM's share of exact exchange falls from 100% at short range to 18% at long range, which is the inverse of the crystal's electronic permittivity, and is half way between at 0.4 Å.", "As the Fermi level rises through the gap, the defect's charge goes from +2 to +1, then −1, then −2, then −3. (+2/+1) lies 0.08 eV above the valence-band top and 3.43 eV below the conduction-band bottom. (+1/−1) lies 1.43 eV above the valence-band top and 2.08 eV below the conduction-band bottom. It takes more than one electron at once, but there the charge 0 lies 0.04 eV higher, so near that a negative U isn't shown. (−1/−2) lies 2.33 eV above the valence-band top and 1.18 eV below the conduction-band bottom. (−2/−3) lies 2.39 eV above the valence-band top and 1.12 eV below the conduction-band bottom.", "Counting from the valence-band top, the study from r²SCAN's energies, in HSE06's gap of 2.9 eV, has (+1/0) at 0.87 eV; (0/−1) at 1.03 eV; (−1/−2) at 1.98 eV; (−2/−3) at 2.03 eV. That puts (+1/0) 2.06 eV, (0/−1) 1.89 eV, (−1/−2) 0.94 eV and (−2/−3) 0.89 eV below HSE06's conduction-band bottom. That study's energy at a charge of 0 isn't plain r²SCAN's, whose self-interaction tends to spread a carrier. The trapped hole's energy is taken from its orbital, as calculated in the same structure without that carrier.", "At a charge of +2, with one unpaired electron and 66% of the atoms' spin on two S, it has 3 S at 2.01 to 2.18 Å, where Ga had 4 S at 2.20 to 2.34 Å (of which 1 S is now 3.75 Å away), and lies 1.3 Å off the site, and one Ga atom has moved 1.0 Å away from the defect's site. At a charge of +1, it has 3 S at 2.02 to 2.20 Å, where Ga had 4 S at 2.20 to 2.34 Å (of which 1 S is now 3.73 Å away), and lies 1.3 Å off the site, and one Ga atom has moved 1.0 Å away from the defect's site. At a charge of −1, it has 3 S at 1.99 to 2.51 Å, where Ga had 4 S at 2.20 to 2.34 Å (of which 1 S is now 3.25 Å away), and lies 0.9 Å off the site. At a charge of −2, with one unpaired electron and 81% of the atoms' spin on two S, it has 1 S at 1.98 Å, where Ga had 4 S at 2.20 to 2.34 Å (of which 3 S are now 2.94 to 3.20 Å away), and lies 1.2 Å off the site. At a charge of −3, it has 1 S at 2.04 Å and 1 Ga at 2.29 Å, where Ga had 4 S at 2.20 to 2.34 Å (of which 3 S are now 2.96 to 3.49 Å away), and lies 1.4 Å off the site, and one Ga atom has moved 1.4 Å towards the defect's site.", "At a charge of +1, DD-RSH-CAM leaves a force of 0.7 eV/Å, net of any in the perfect cell, on an atom, so that state might gain up to some tenths of an eV by relaxing. With self-interaction taken out, the study in r²SCAN traps a hole 1.03 eV from the valence-band top, at a charge of 0. Methods can differ by half an eV or more on such a carrier, even on one structure.", "That near the valence-band top, and at so high a charge, (+2/+1) may not lie in the gap at all, given the error of the correction for the cell's size.", "The charge −2 is stable by only 0.03 eV, which is within this method's error, so it may not be stable at all."]}, "run_times": {"this_property": ["Our DFT code, r²SCAN DFPT permittivity and Born charges with their ground state (30 atoms, 50 k-points, further k-points of its own for the field's response): 99 s on 16 vCPUs (AMD EPYC).", "Our DFT code, RPA@r²SCAN dielectric matrix at one q-point with its ground state (30 atoms, 4 k-points, 2,750 empty bands, 100 eV screening cutoff): 4.2 min on 16 vCPUs (AMD EPYC).", "Our DFT code, DD-RSH-CAM single point (30 atoms, 32 k-points): 2.5 min on 32 vCPUs (AMD EPYC).", "Our DFT code, DD-RSH-CAM's screened stand-in single point with band energies (30 atoms, 32 k-points, bands at 2 k-points): 3.8 min on 32 vCPUs (AMD EPYC).", "Our DFT code, r²SCAN single point (30 atoms, 32 k-points): 25 s on 4 vCPUs (AMD EPYC).", "Our DFT code, HSE06 single point with band energies (30 atoms, 32 k-points, bands at 2 k-points): 3.2 min on 32 vCPUs (AMD EPYC).", "Our DFT code, r²SCAN single point with band energies (30 atoms, 50 k-points, bands at 4 k-points): 13 s on 16 vCPUs (AMD EPYC).", "Our DFT code, r²SCAN DFPT Γ-point phonons, permittivity and Born charges with their ground state (30 atoms, 50 k-points, further k-points of its own for the field's response): 4.8 min on 16 vCPUs (AMD EPYC).", "pydefect, finite-size charge corrections, 40 runs: 2 to 4 s each on 4 vCPUs, summing to 95 s.", "Its runs, timed or not, include those on the perfect crystal, and the semilocal search for the defect's structures."]}}